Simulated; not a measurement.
{"step": "Ru(Me-amd)2* + O* → Ru(Me-amd)* + CH3NC(CH3)(O)NCH3*", "abbreviations": {"Me-amd": "N,N'-dimethylacetamidinate, C4H9N2"}, "face": "Ru(0001)", "about": "Part of a network of reactions for the thermal atomic layer deposition of Ru on itself. The slab was cut from the crystal at rev-vdW-DF2's lattice (a = 2.711, c = 4.276 Å), and is 6.4 Å thick, with its lowest 50% of atoms held. In rev-vdW-DF2's tests of this slab with Cl, CO and an adatom, a finer k-mesh than the energies' moved an energy of adsorption by up to 0.01 eV (0.5%), a wider cell (where the site was the same) by 0.01 eV (0.6%), and more held layers by 0.07 eV (3.3%), where the percentages are of those energies' mean size.", "method": "Plane-wave PAW DFT in our DFT code. rev-vdW-DF2 made the structures and vibrations, from starts that learned potentials proposed, and r²SCAN+rVV10, optB88-vdW and RPBE are single points on those structures. optB88-vdW is close kin to rev-vdW-DF2, so their agreement shows little, and RPBE has no dispersion, so it binds large fragments too weakly. A star marks what is adsorbed. Each fragment is alone in its cell on a clean face, where a film that grows is crowded and rough. Energies are electronic, with no zero-point energy unless they say so. The slab is Ru100, with its lowest 50 atoms held, in a cell of 1.59 nm² by 25 Å, with a dipole correction. Its k-mesh is 2×2 shifted for structures and 3×3 shifted for energies, which are extrapolated from a Gaussian smearing of 0.2 eV. Each energy had a search for lower electronic states. rev-vdW-DF2's also tested for a magnet, and the other methods have spin only where it found one. Wavenumbers are with the slab held still, so by the reduced mass the stretch of a bond to one of its atoms is too low, by up to about half where that atom is much the lighter. Reactants and products are each at their lowest found, and apart, from runs that aren't among those timed here. Atoms count as bonded within 1.22 times the sum of their covalent radii plus 0.1 Å, and hollows of different stacking aren't told apart.", "search": "The learned potential PET-MAD began 64 scans, and refined the lowest. Another learned potential climbed from 32 copies of the lowest tops. DFT tried 2 of the lowest paths, and a lower one may exist. Moves between sites and conformers are taken to be faster than the step. One calculator jumped between all these structures, which is the likely cause of any warning on its trajectory's energy.", "known_errors": ["Against 15 barriers of small molecules on Ru, Rh, Ir and NiAl, derived from measurements (three are those of functionals that match molecular beams, one of them RPBE), the mean absolute error was 0.41 eV (46% of the mean size) in rev-vdW-DF2, 0.50 (55%) in r²SCAN+rVV10, 0.35 (39%) in optB88-vdW and 0.16 (18%) in RPBE. On average rev-vdW-DF2 put the 7 from the gas 0.56 eV (77%) too low, the 5 splittings on the surface 0.29 eV (31%) too low and the 3 recombinations 0.28 eV (22%) too high. In rev-vdW-DF2, 29 differences between them of over 0.2 eV (0.87 on average) were 58% off, and 86% had the right sign. So rev-vdW-DF2 missed our pass mark (0.2 eV and 25%, with differences under 50% off and 85% right in sign). RPBE met it. Trends between faces are barely tested. No measured case had a halogen, a precursor or a large ligand, or was on Mo or a silicide.", "In all 26 whole reactions that were checked against tabulated enthalpies (of metal halides, carbonyls and RuO₄), all four methods put the way from the gaseous precursor to the film too far uphill, by a mean 1.6 to 1.9 eV a molecule (47% to 57% of the mean size). Their spread doesn't show this error, and how it's shared among the steps is unknown.", "A random 162 steps were searched again on PET-MAD alone, about three times as hard and from another seed. In rev-vdW-DF2 its top was over 0.1 eV lower (about 14% of a typical barrier) in 24, and that much higher in 11. Only 10 of the lower ones were converged saddles that lead to the products, and those were at most 0.5 eV lower.", "As a test of the program alone, VASP made r²SCAN+rVV10 single points on the same structures for 1099 steps of smaller fragments without spin. Its barriers differed from our DFT code's by a mean 0.004 eV (0.6% of their mean size), and by at most 0.03."], "outcome": "The top is a saddle that was converged on DFT's forces, with a negative curvature along its mode. DFT relaxations from its two sides gave the structures before and after it. Those could stop at 0.05 eV/Å, so either may be a shelf and no true minimum. It's the highest point of a path of several stages, not all of which DFT followed.", "top_above_the_reactants_eV": {"rev-vdW-DF2": 2.33, "r²SCAN+rVV10": 2.4, "optB88-vdW": 2.24, "RPBE": 1.84, "range": "0.56 eV, 25% of their mean size (0.16 eV without RPBE)"}, "reaction_energy_eV": {"rev-vdW-DF2": 1.39, "r²SCAN+rVV10": 1.35, "optB88-vdW": 1.33, "RPBE": 0.88, "range": "0.51 eV, 41% of their mean size (0.06 eV without RPBE)", "signs": "agree"}, "rates": {"about": "By transition-state theory, at kT/h over the highest in free energy of the top and the two sides, with no tunnelling, diffusion or count of equivalent paths. Where two fragments meet, a constant is per site, and is to be multiplied by both coverages. The adsorbate's atoms vibrate harmonically on a rigid slab, with imaginary modes and those under 50 cm⁻¹ raised to that, which understates the entropy of what is loosely bound.", "°C": [200, 300, 400], "forward": {"rev-vdW-DF2_zero_point_change_to_the_top_eV": -0.02, "rev-vdW-DF2_prefactor_over_the_top_at_300_°C_per_s": "1.5e+14", "log10_rate_constant_per_s": {"rev-vdW-DF2": [-10.5, -6.2, -3.1], "r²SCAN+rVV10": [-11.2, -6.8, -3.6], "optB88-vdW": [-9.6, -5.4, -2.4], "RPBE": [-5.3, -1.9, 0.6], "range": [5.9, 4.9, 4.2], "range_without_RPBE": [1.6, 1.4, 1.2]}}, "backward": {"rev-vdW-DF2_zero_point_change_to_the_top_eV": -0.03, "rev-vdW-DF2_prefactor_over_the_top_at_300_°C_per_s": "2.1e+13", "log10_rate_constant_per_s": {"rev-vdW-DF2": [3.6, 5.3, 6.5], "r²SCAN+rVV10": [2.5, 4.4, 5.8], "optB88-vdW": [3.9, 5.6, 6.8], "RPBE": [3.4, 5.2, 6.4], "range": [1.4, 1.2, 1.0], "range_without_RPBE": [1.4, 1.2, 1.0]}}}, "in_rev-vdW-DF2": {"apart": {"Ru(Me-amd)2*": "Ru to 4 Ru; N to 1 Ru (×4); C to 1 Ru (×2)", "O*": "O to 3 Ru", "Ru(Me-amd)*": "Ru to 3 Ru; N to 1 Ru (×2)", "CH3NC(CH3)(O)NCH3*": "N to 2 Ru (×2); O to 1 Ru"}, "along_the_path": {"before": {"eV_against_the_top_on_the_structures_mesh": -1.35, "parting_Ru1–N27_Å": 2.05, "forming_C22–O32_Å": 1.41, "bonded": "Ru to 3 Ru; N to 1 Ru (×3); C to 1 Ru; H to 1 Ru; N to 2 Ru"}, "top": {"eV_against_the_top_on_the_structures_mesh": 0.0, "parting_Ru1–N27_Å": 2.64, "forming_C22–O32_Å": 1.39, "bonded": "Ru to 3 Ru; N to 1 Ru; H to 1 Ru; N to 2 Ru (×2)"}, "after": {"eV_against_the_top_on_the_structures_mesh": -0.06, "parting_Ru1–N27_Å": 2.96, "forming_C22–O32_Å": 1.38, "bonded": "Ru to 3 Ru; N to 1 Ru; H to 1 Ru (×2); N to 2 Ru (×2)"}}, "at_the_top": {"bonds_to_the_slab_Å": {"Ru1–Ru(s)": [2.49, 2.63, 2.69], "N6–Ru(s)": [2.12], "H20–Ru(s)": [1.96], "N21–Ru(s)": [2.13, 2.15], "N27–Ru(s)": [2.13, 2.25]}, "own_bonds_Å": {"Ru1–N6": 2.06, "C2–N6": 1.47, "N6–C7": 1.43, "C7–C8": 1.49, "Ru1–N12": 2.04, "C7–N12": 1.3, "N12–C13": 1.44, "C17–N21": 1.46, "N21–C22": 1.49, "C22–C23": 1.53, "C22–N27": 1.51, "N27–C28": 1.47, "Ru1–O32": 1.95, "C22–O32": 1.39}, "bader_charge_e": -0.64, "bader_charges_e": {"Ru1": 0.76, "C2": 0.29, "N6": -0.98, "C7": 0.9, "C8": 0.01, "N12": -1.12, "C13": 0.34, "C17": 0.28, "N21": -0.95, "C22": 1.06, "C23": 0.02, "N27": -0.95, "C28": 0.28, "O32": -1.01}, "work_function_eV": {"clean": 5.29, "with_it": 3.78}, "d_band_centre_of_the_bonded_atoms_when_clean_eV": -1.46, "largest_move_of_a_slab_atom_Å": 0.33, "wavenumbers_cm-1": "116i 50 62 70 87 100 111 117 134 151 154 170 175 208 216 226 229 245 265 272 297 304 328 336 341 353 365 399 417 448 482 516 554 563 581 605 651 742 759 814 868 902 983 1002 1020 1039 1053 1062 1072 1073 1077 1090 1107 1107 1118 1119 1143 1175 1226 1314 1341 1346 1348 1370 1377 1387 1390 1395 1405 1407 1416 1421 1434 1439 1442 1464 1515 1586 2505 2635 2853 2881 2890 2901 2907 2946 2958 2973 2975 2988 2990 2998 3023 3031 3040 3048", "structure_Å": "Ru1 0.00 0.00 2.14; C2 -0.99 -2.81 3.03; H3 -0.82 -3.89 2.94; H4 -1.98 -2.59 2.61; H5 -0.98 -2.52 4.10; N6 0.03 -2.05 2.29; C7 1.31 -2.05 2.92; C8 1.96 -3.27 3.47; H9 1.67 -4.16 2.89; H10 1.66 -3.43 4.52; H11 3.06 -3.19 3.43; N12 1.63 -0.80 3.08; C13 2.87 -0.27 3.59; H14 3.45 0.16 2.75; H15 3.47 -1.03 4.10; H16 2.64 0.55 4.29; C17 -1.11 4.64 2.47; H18 -2.01 4.96 3.00; H19 -0.24 4.59 3.15; H20 -0.80 5.49 1.79; N21 -1.28 3.35 1.78; C22 -1.47 2.23 2.74; C23 -2.21 2.65 4.01; H24 -1.56 3.31 4.60; H25 -2.41 1.76 4.63; H26 -3.16 3.16 3.80; N27 -2.28 1.30 1.86; C28 -3.34 0.57 2.58; H29 -4.10 1.25 3.00; H30 -3.85 -0.16 1.90; H31 -2.92 -0.07 3.38; O32 -0.25 1.68 3.11; Ru(s) -0.10 -1.84 0.18; Ru(s) -1.51 0.53 0.04; Ru(s) 1.26 0.53 0.06; Ru(s) -1.48 5.28 -0.04; Ru(s) -2.80 2.87 0.33; Ru(s) -0.11 2.95 0.05"}}, "notes": ["Whatever has over nine atoms other than H is in a wider cell than the rest. Each energy is taken against its own cell's clean slab."], "run_times": ["a search for a fragment's poses with the learned potential PET-MAD (131 atoms): 366 s on 16 vCPUs (AMD EPYC).", "a search for a step's saddles with the learned potential PET-MAD (132 atoms): 6,785 s on 16 vCPUs (AMD EPYC).", "rev-vdW-DF2 search for a saddle and its ends in our DFT code, with the learned potential PET-MAD choosing the steps (132 atoms): 11,188 s on 16 vCPUs (AMD EPYC).", "rev-vdW-DF2 relaxation of a slab in our DFT code (100 atoms): 82 s on 16 vCPUs (AMD EPYC).", "rev-vdW-DF2 single point on a slab in our DFT code, with a search for lower electronic states, 3 runs (100 to 132 atoms): 47 to 1,297 s each on 16 vCPUs (AMD EPYC).", "r²SCAN+rVV10 single point on a slab in our DFT code, with a search for lower electronic states, 2 runs (100 to 132 atoms): 266 to 506 s each on 16 vCPUs (AMD EPYC).", "optB88-vdW single point on a slab in our DFT code, with a search for lower electronic states, 2 runs (100 to 132 atoms): 78 to 190 s each on 16 vCPUs (AMD EPYC).", "RPBE single point on a slab in our DFT code, with a search for lower electronic states, 2 runs (100 to 132 atoms): 54 to 126 s each on 16 vCPUs (AMD EPYC).", "searches for saddles and their ends with a learned potential, and not DFT (132 atoms): 35 s on one shared H100.", "rev-vdW-DF2 force constants of an adsorbate by finite differences in our DFT code, 6 runs (132 atoms): 1,642 to 2,251 s each on 16 vCPUs (AMD EPYC)."]}